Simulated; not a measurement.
{"formula": "CaZnGa", "space_group": "P6_3/mmc", "property": "Bader charges", "method": {"name": "r²SCAN, with Bader's analysis of the density", "program": "our DFT code", "known_error": "In our tests on over 100 crystals, our DFT code's and VASP's mean charges of an element differed by 0.01 e in the median, and by about 0.3 e at most, in perchlorates, where our DFT code's match a calculation with all the electrons."}, "notes": ["A Bader charge is not an oxidation state: in a salt it's usually smaller, and in an alloy it also counts how the atoms share the space.", "Our own script averages the atoms' charges, and gives any maximum of the density on a bond between two like atoms of a non-metal or metalloid to those atoms.", "Electrons between the atoms, as in an electride, count as an atom's unless the density has a maximum there."], "caution": "The crystal's structure or ground state is in some doubt; see the notes after the results.", "values": {"mean_charges_e": {"Ca": 1.36, "Zn": -0.51, "Ga": -0.85}, "mean_basin_volumes_Å3": {"Ca": 14.1, "Zn": 22.7, "Ga": 26.5}}, "structure": {"cell": {"a": 4.464, "c": 14.681}, "sites": [["Ca", "2a", 0, 0, 0], ["Ca", "2b", 0, 0, 0.25], ["Zn", "4f", "1/3", "2/3", 0.1233], ["Ga", "4f", "1/3", "2/3", 0.6301]], "relaxed_in": "r²SCAN", "starting_structure": "a calculated one from the Open Quantum Materials Database"}, "ground_state": {"method": "r²SCAN", "program": "our DFT code", "energy_above_hull_meV_per_atom": 18, "magnetic_order": "none"}, "notes_on_the_results": {"notes": ["The remaining notes are on the crystal's structure and ground state.", "The crystal lies 18 meV per atom above another structure of this formula, one from our own calculations in space group Imm2."]}, "run_times": {"this_property": ["Our DFT code, r²SCAN single point with Bader charges (12 atoms, 484 k-points): 51 s on 4 vCPUs (Intel Xeon)."]}}